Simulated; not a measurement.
{"formula": "Sr2MgPt3Si4", "space_group": "P-4m2", "property": "orbital make-up of the electronic states", "method": {"name": "r²SCAN, with Löwdin's projections of the states", "program": "our DFT code", "known_error": "In our tests on 61 crystals, our DFT code and VASP agreed within 0.05 eV on a centre and 1 point on a share nine times in ten, but another choice of orbitals often changes a share by 10 to 60% of itself, and typically moves a centre by 0.1 eV, or by 0.3 for an early metal's d and 0.7 for a metal's p."}, "notes": ["Our DFT code projects the states on free atoms' orbitals, made orthogonal by Löwdin's method, and our own script averages over energy, so counts and shares are approximate.", "A shell's centre is the mean energy of the middle 80% of its filled states, over all its element's atoms, and its marks are the means around their 10% and 90% points. Its count includes its share of the bonds, so a formally empty shell has one too.", "Energies are from the Fermi level, and states are counted down to −12 eV, or −17 for Si 3p. A shell may have gaps between its marks, so its centre is a mean and needn't be a level. Weight in a distant band can pull a mark far out, and the centre too.", "Densities of states are of both spins, and are converged to about 5%, except beside narrow peaks and in dips. Those at the Fermi level are averaged over about 0.1 eV, so beside a steep edge they take in its tail.", "The rest of the states lies in shells that aren't named, such as most elements' outer s, or in no orbital, as between the atoms. Most metals' empty p shells aren't projected on, so their neighbours' counts and shares take in part of that weight.", "The empty d shell of Sr is projected on for the shares, and not for the counts.", "The d shell of Sr is wide enough to take in part of the neighbours' states, so its weight at the Fermi level can be too high.", "These states are calculated without spin–orbit coupling, which would split Pt 5d."], "values": {"filled_shells": {"Pt 5d": {"electrons_per_atom": 9.1, "centre_eV": -4.0, "lower_mark_eV": -6.0, "upper_mark_eV": -1.9}, "Si 3p": {"electrons_per_atom": 3.2, "centre_eV": -3.16, "lower_mark_eV": -6.4, "upper_mark_eV": -0.5}}, "states_at_the_fermi_level_per_eV_per_atom": 0.38, "mean_states_per_eV_per_atom_in_ranges_from_the_fermi_level": {"−1.5 to 0 eV": 0.51, "−0.3 to 0 eV": 0.43, "0 to 0.3 eV": 0.38, "0 to 1.5 eV": 0.3}, "shares_at_the_fermi_level_percent": {"Si 3p": 47, "Pt 5d": 21, "Sr 4d": 19, "the rest": 13}, "states_at_the_fermi_level_per_eV_per_atom_of_its_element": {"Sr 4d": 0.37, "Pt 5d": 0.26, "Si 3p": 0.45}}, "structure": {"cell": {"a": 4.294, "c": 10.272}, "sites": [["Sr", "2g", 0, 0.5, 0.2561], ["Mg", "1a", 0, 0, 0], ["Pt", "1b", 0.5, 0.5, 0], ["Pt", "2g", 0, 0.5, 0.6152], ["Si", "1c", 0.5, 0.5, 0.5], ["Si", "1d", 0, 0, 0.5], ["Si", "2g", 0, 0.5, 0.8556]], "relaxed_in": "r²SCAN", "starting_structure": "a calculated one from the Alexandria database"}, "ground_state": {"method": "r²SCAN", "program": "our DFT code", "energy_above_hull_meV_per_atom": 61, "magnetic_order": "none"}, "notes_on_the_results": {"notes": ["Within 1.5 eV of the Fermi level the density of states, per eV and atom and averaged over about 0.1 eV, is highest (0.65) at −0.60 eV. It stays above half of that from −2.28 to +0.42 eV, which reaches beyond those 1.5 eV. Within 1.5 eV of the Fermi level it is lowest (0.24) at +1.35 eV."]}, "run_times": {"this_property": ["Our DFT code, r²SCAN single point with density of states, 2 runs (10 atoms, 256 k-points, 1,575-point k-mesh for the density of states): 23 to 24 s each on 16 vCPUs (AMD EPYC).", "Of these, the runs added for the analysis of the shells (methods run: r²SCAN) used 6.1 vCPU-minutes.", "Of these, the runs added for the analysis of the Fermi level (methods run: r²SCAN) used 6.4 vCPU-minutes.", "A calculation may also rest on runs that weren't added for it."]}}